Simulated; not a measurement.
{"formula": "IrSn", "space_group": "P6_3/mmc", "property": "electric field gradients and quadrupole couplings", "method": {"name": "r²SCAN", "program": "dft", "known_error": "These runs use's own PAW data, which differ from the ground state's."}, "notes": ["The gradients are for atoms at rest. Vzz is the tensor's principal value of largest size. A coupling is the size of eQVzz/h, for the isotope's tabulated quadrupole moment Q (Stone, IAEA, INDC(NDS)-0833, 2021).", "Spin–orbit coupling is left out, which can move the gradients at and beside Ir and Sn. In our tests it moved some heavy elements' by next to nothing, and Bi's in Bi₂Se₃ by over half."], "caution": "Some of these results are doubtful; see the notes after them.", "values": {"sites": {"Ir": {"Vzz_1e21_V_per_m2": -33.8, "asymmetry": 0.0, "Vzz_axis": "along c (towards a neighbouring Ir)", "isotope": "191Ir", "quadrupole_coupling_size_MHz": 666, "highest_NQR_line_MHz": 333}, "Sn": {"Vzz_1e21_V_per_m2": 6.36, "asymmetry": 0.0}}}, "structure": {"cell": {"a": 3.989, "c": 5.634}, "sites": [["Ir", "2a", 0, 0, 0], ["Sn", "2c", "1/3", "2/3", 0.25]], "relaxed_in": "r²SCAN", "starting_structure": "a measured one from the Crystallography Open Database"}, "ground_state": {"method": "r²SCAN", "program": "dft", "energy_above_hull_meV_per_atom": 0, "magnetic_order": "none"}, "notes_on_the_results": {"notes": ["By Löwdin's projections in the DFT code, Ir's d orbitals hold 8.23 electrons, and dxy + dx²−y² − (dxz + dyz)/2 − dz² is +0.16, with z along the axis of Vzz. These counts move charge from anions to cations, so they compare only between sites with like neighbours, and to about 0.03 electron. A positive imbalance makes Vzz more positive, but uneven p orbitals, which aren't counted, often outweigh it.", "The gradient at Ir is less sure than the known error says.", "At Sn, a coarser mesh of k-points may change the gradient by up to a quarter, or by 0.04 × 10²¹ V/m² where it is small."]}, "run_times": {"this_property": ["r²SCAN single point with electric field gradients (4 atoms, 15,680 k-points): 2.3 min on 4 vCPUs (Intel Xeon).", "r²SCAN single point with electric field gradients on a coarser k-mesh as a check (4 atoms, 6,615 k-points): 32 s on 4 vCPUs (Intel Xeon).", "r²SCAN single point (4 atoms, 3,468 k-points): 24 s on 4 vCPUs (Intel Xeon).", "Together these used 13 vCPU-minutes."]}}